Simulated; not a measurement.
{"material": "amorphous SiO₂/largely crystalline HfO₂ with an oxide layer of 50% Bi and 50% Sc, at 3.6×10¹⁴ cations/cm²", "family": "thinner and thicker dipole layers between amorphous silica and largely crystalline hafnia", "design": {"dopant": "Sc", "codopant": "Bi", "share": 50, "cations": 4}, "added_cations_1e14_per_cm2": {"Bi": 1.81, "Sc": 1.81}, "method": "Learned potentials made this structure. NEP89 quenched the two films, and PET-MAD relaxed them, and then, with every mass set to 25 u, melted the middle of the stack at 5000 K, held it at 3200 K for 4.5 ps, cooled it to 1400 K in 9 ps and then to 100 K, and relaxed it. r²SCAN at 500 eV (PAW, Γ point, dipole correction) then relaxed it for up to 12 steps, towards 0.12 eV/Å. Atoms tagged 0 stayed where the potentials put them, and those tagged 2 moved as one body. The undoped stacks' and crystalline oxides' values were calculated beforehand in the DFT code, with the same PAW files. A threshold shift is the vacuum step of a blank, which is the same stack with a layer of HfO₂, less this stack's. The blank's layer has as many cations as this one. What HSE06 adds to the blank is taken from a blank with eight. No cell was tested for whether bonds still join the silica to the hafnia.", "check_against_measurements": "At this dose the method failed its check. With La, Al and Y, mean shifts from the blank were 0.165 V off, where predicting no shift gives 0.166, though the three came out in the measured order. From the stack with no layer, which wasn't the check's zero, they were 0.05 V off. The measured values were interpolated or scaled from other doses, and the other elements and quantities are unchecked at this one. No measured shift was compared for Bi. Measured with Sc alone, in other stacks: −0.05 V for a whole film of its oxide, with fixed charge taken out (Adachi et al., ECS Transactions 11(4), 157, 2007).", "limits": "There is no silicon channel, gate metal or fixed charge, and the layer was put at the interface by hand. The potentials have no explicit long-range electrostatics. PET-MAD's energies favour large dipoles more than r²SCAN's do, so it probably exaggerates differences between layers. The slab's free faces can set its gap. The melt's height is fixed by an assumed volume for each oxide, which the added thickness mostly repeats.", "note": "This is one small glass. Its step scatters from glass to glass by 0.6 to 1.2 V, depending on the layer, so only the mean of many is a prediction. A state's shares are as the DFT code divides it among the atoms, and another division would give other shares.", "zero_of_the_shifts": "The blank only adds HfO₂ to HfO₂, which should shift nothing, yet its vacuum step lies 0.21 ± 0.05 V from that of the stack with no layer, for an unknown cause. So the zero of these shifts is unsure by about that much, and those from the blank were mostly more negative than the measured ones.", "threshold_shift_of_all_cells_V": {"mean": -0.332, "standard_error": 0.062, "cells": 126, "mean_from_the_stack_with_no_layer": -0.119}, "r2SCAN": {"vacuum_step_hafnia_less_silica_eV": -1.193, "slab_gap_eV": 3.689, "highest_filled_state_shares": {"O": 0.94, "Si": 0.0, "Hf": 0.05, "Sc": 0.0, "Bi": 0.0}, "lowest_empty_state_shares": {"O": 0.43, "Si": 0.01, "Hf": 0.12, "Sc": 0.01, "Bi": 0.43}, "threshold_shift_V": -0.509, "largest_force_left_eV_per_angstrom": 0.08, "dopants": {"Bi": {"effective_coordination_number": 3.06, "oxygen_bond_angstrom": 2.148, "share_of_its_oxygens_on_Si": 0.57, "share_of_its_oxygens_on_Hf": 0.43}, "Sc": {"effective_coordination_number": 5.41, "oxygen_bond_angstrom": 2.116, "share_of_its_oxygens_on_Si": 0.56, "share_of_its_oxygens_on_Hf": 0.44}}, "Si_O_Si_bridges": 44, "oxygens_on_one_Si": 8, "O_O_bonds": 0}, "structure_from_the_learned_potentials": {"cell_angstrom": [10.5, 10.5, 27.0], "elements": "O Si Si O O Si Si O O Si O O Si O O O O O Si O O O O O O O O O Si O O Si O O O Si Si O O O Si O O O Si O O Si O O Si Si Si O Si O O O O Si O O Si Si Si O Si Si O O O O O O Hf O Hf Hf O O O O Hf Hf O Hf O O O O O O Hf Hf O O Hf Hf O O Hf O O Hf Hf O O O O Hf Hf O O Hf O O Hf O O O O O Hf O O Hf O Hf O Hf O O O O Hf O O O Hf O O O O Hf Sc O O Sc Bi O O Bi O O", "tags": "0111010000010110100011110101010100000000111101111010001110010101110110011122112221212211122212112211221222211112112111221212121112222212112211211111111111", "positions_angstrom": [[0.079, 10.281, 7.398], [8.516, 2.995, 11.039], [7.21, 5.611, 10.505], [0.943, 3.787, 9.559], [1.404, 2.57, 7.194], [6.929, 3.351, 8.808], [5.028, 10.358, 6.762], [2.867, 2.865, 5.084], [10.083, 4.404, 7.418], [9.795, 4.608, 5.806], [2.537, 8.238, 8.166], [8.399, 2.964, 9.417], [1.362, 2.436, 5.572], [8.866, 8.987, 11.583], [5.1, 2.371, 12.432], [9.0, 10.304, 5.239], [8.303, 6.775, 10.265], [5.268, 10.115, 8.341], [1.043, 3.939, 7.994], [8.203, 4.44, 5.455], [8.863, 9.063, 8.92], [5.841, 6.201, 11.159], [1.185, 5.614, 13.094], [5.262, 0.264, 10.886], [4.459, 1.349, 6.458], [9.275, 10.257, 13.911], [0.972, 0.906, 5.182], [4.26, 8.233, 10.311], [0.024, 10.211, 5.76], [3.304, 6.209, 11.838], [4.045, 9.175, 6.229], [5.909, 1.74, 11.185], [6.815, 3.069, 7.238], [0.403, 8.743, 5.239], [2.076, 5.134, 7.599], [9.358, 0.05, 8.45], [3.682, 5.298, 7.821], [0.218, 3.483, 5.046], [10.279, 6.094, 5.356], [7.656, 1.917, 5.119], [4.362, 6.597, 10.613], [7.878, 7.942, 13.806], [7.852, 4.448, 11.47], [2.21, 3.651, 11.802], [0.621, 7.326, 5.979], [3.97, 5.599, 9.396], [7.525, 1.817, 11.609], [5.289, 9.491, 9.867], [6.672, 8.757, 10.12], [2.228, 7.192, 5.768], [9.083, 8.791, 13.196], [4.264, 2.882, 5.93], [7.805, 0.562, 5.984], [8.265, 0.832, 7.529], [1.064, 2.974, 10.915], [5.842, 2.562, 9.753], [6.786, 4.948, 9.08], [6.435, 10.212, 5.98], [4.238, 3.925, 7.187], [0.711, 0.121, 10.552], [4.31, 6.599, 7.067], [1.089, 9.505, 9.51], [3.308, 7.849, 6.777], [2.599, 4.932, 12.708], [1.113, 7.981, 8.879], [9.827, 0.74, 9.854], [7.058, 3.302, 5.667], [8.213, 8.393, 10.241], [1.078, 7.154, 10.271], [5.545, 3.432, 5.05], [0.199, 7.421, 7.564], [10.055, 2.918, 11.588], [1.336, 7.605, 16.958], [6.676, 9.56, 16.072], [4.084, 3.84, 20.429], [0.202, 3.843, 21.903], [5.519, 9.184, 17.779], [3.466, 7.189, 15.989], [5.499, 5.595, 19.946], [2.969, 5.59, 20.141], [2.643, 0.339, 21.951], [9.272, 9.141, 16.378], [6.747, 2.089, 21.529], [0.461, 5.657, 17.773], [8.221, 5.59, 20.141], [6.748, 9.088, 21.529], [2.428, 7.469, 14.315], [4.297, 0.533, 18.182], [4.306, 7.269, 18.219], [7.893, 7.338, 21.953], [5.452, 3.843, 21.901], [5.496, 2.093, 19.944], [3.016, 3.856, 16.75], [1.498, 9.088, 21.53], [4.296, 3.684, 18.323], [5.289, 7.358, 15.15], [1.498, 5.589, 21.531], [4.085, 7.34, 20.43], [0.893, 9.945, 12.034], [9.873, 5.351, 16.102], [1.498, 2.089, 21.529], [0.202, 0.343, 21.902], [1.945, 10.328, 14.837], [9.335, 3.84, 20.429], [9.334, 7.342, 20.429], [0.201, 7.344, 21.905], [0.247, 2.094, 19.945], [1.559, 3.889, 18.152], [9.519, 0.416, 18.289], [7.123, 7.586, 15.593], [5.809, 5.69, 17.819], [2.97, 9.089, 20.141], [3.504, 4.369, 13.925], [8.346, 3.884, 16.662], [7.893, 0.339, 21.952], [1.845, 2.242, 16.262], [8.213, 0.377, 16.632], [6.871, 3.891, 18.094], [2.643, 7.337, 21.954], [2.97, 2.092, 20.14], [9.722, 7.242, 18.387], [8.22, 9.09, 20.141], [2.958, 0.461, 16.432], [2.644, 3.839, 21.954], [9.582, 2.08, 16.277], [9.334, 0.341, 20.428], [6.84, 0.427, 18.122], [5.728, 2.145, 17.806], [7.092, 2.228, 16.163], [4.083, 0.341, 20.428], [5.451, 0.344, 21.902], [0.249, 5.594, 19.946], [8.22, 2.091, 20.139], [5.451, 7.343, 21.904], [0.124, 8.988, 17.79], [0.248, 9.093, 19.945], [3.896, 9.163, 16.485], [4.4, 2.26, 15.992], [6.748, 5.589, 21.53], [5.498, 9.093, 19.946], [1.473, 0.174, 17.723], [7.2, 5.488, 16.101], [7.894, 3.839, 21.953], [0.438, 2.078, 17.793], [1.491, 7.62, 12.218], [9.569, 3.873, 18.269], [10.398, 7.84, 13.428], [0.699, 6.546, 14.867], [5.361, 3.416, 14.262], [4.478, 5.29, 16.361], [1.974, 5.476, 16.168], [0.576, 0.844, 13.751], [1.608, 1.47, 10.689], [6.772, 7.501, 17.698]]}, "structure_after_r2SCAN": {"cell_angstrom": [10.5, 10.5, 27.0], "elements": "O Si Si O O Si Si O O Si O O Si O O O O O Si O O O O O O O O O Si O O Si O O O Si Si O O O Si O O O Si O O Si O O Si Si Si O Si O O O O Si O O Si Si Si O Si Si O O O O O O Hf O Hf Hf O O O O Hf Hf O Hf O O O O O O Hf Hf O O Hf Hf O O Hf O O Hf Hf O O O O Hf Hf O O Hf O O Hf O O O O O Hf O O Hf O Hf O Hf O O O O Hf O O O Hf O O O O Hf Sc O O Sc Bi O O Bi O O", "tags": "0111010000010110100011110101010100000000111101111010001110010101110110011122112221212211122212112211221222211112112111221212121112222212112211211111111111", "positions_angstrom": [[0.079, 10.281, 7.398], [8.446, 3.014, 11.036], [7.178, 5.637, 10.505], [0.882, 3.844, 9.553], [1.404, 2.57, 7.194], [6.897, 3.369, 8.801], [5.028, 10.358, 6.762], [2.867, 2.865, 5.084], [10.083, 4.404, 7.418], [9.795, 4.608, 5.806], [2.537, 8.238, 8.166], [8.354, 2.976, 9.42], [1.362, 2.436, 5.572], [8.833, 9.14, 11.414], [4.952, 2.419, 12.321], [9.0, 10.304, 5.239], [8.28, 6.793, 10.273], [5.268, 10.115, 8.341], [1.043, 3.939, 7.994], [8.203, 4.44, 5.455], [8.841, 9.052, 8.836], [5.802, 6.198, 11.169], [1.011, 5.739, 12.965], [5.251, 0.248, 10.875], [4.459, 1.349, 6.458], [9.072, 10.456, 13.732], [0.972, 0.906, 5.182], [4.221, 8.229, 10.32], [0.024, 10.211, 5.76], [3.252, 6.197, 11.82], [4.045, 9.175, 6.229], [5.832, 1.754, 11.143], [6.815, 3.069, 7.238], [0.403, 8.743, 5.239], [2.076, 5.134, 7.599], [9.358, 0.05, 8.45], [3.682, 5.298, 7.821], [0.218, 3.483, 5.046], [10.279, 6.094, 5.356], [7.656, 1.917, 5.119], [4.319, 6.594, 10.623], [7.701, 8.131, 13.536], [7.814, 4.475, 11.476], [2.091, 3.688, 11.809], [0.621, 7.326, 5.979], [3.959, 5.594, 9.394], [7.434, 1.862, 11.611], [5.256, 9.476, 9.858], [6.626, 8.705, 10.034], [2.228, 7.192, 5.768], [8.95, 8.977, 13.031], [4.264, 2.882, 5.93], [7.805, 0.562, 5.984], [8.265, 0.832, 7.529], [0.998, 2.999, 10.881], [5.794, 2.555, 9.7], [6.759, 4.966, 9.079], [6.435, 10.212, 5.98], [4.238, 3.925, 7.187], [0.701, 0.171, 10.501], [4.31, 6.599, 7.067], [1.081, 9.514, 9.507], [3.308, 7.849, 6.777], [2.416, 5.014, 12.67], [1.105, 7.988, 8.866], [9.806, 0.764, 9.828], [7.058, 3.302, 5.667], [8.175, 8.404, 10.154], [1.05, 7.153, 10.232], [5.545, 3.432, 5.05], [0.199, 7.421, 7.564], [9.99, 2.908, 11.56], [1.041, 7.838, 16.579], [6.411, 9.786, 15.747], [3.839, 4.03, 20.108], [-0.043, 4.033, 21.582], [5.308, 9.395, 17.477], [3.328, 7.384, 15.716], [5.255, 5.785, 19.625], [2.725, 5.78, 19.82], [2.399, 0.529, 21.63], [8.935, 9.258, 16.105], [6.503, 2.28, 21.208], [0.257, 5.829, 17.498], [7.976, 5.781, 19.82], [6.504, 9.279, 21.208], [2.297, 7.636, 14.034], [4.068, 0.721, 17.903], [4.086, 7.456, 17.898], [7.648, 7.529, 21.632], [5.208, 4.033, 21.58], [5.252, 2.283, 19.623], [2.81, 4.046, 16.396], [1.254, 9.278, 21.21], [4.051, 3.852, 18.0], [5.124, 7.55, 14.866], [1.254, 5.779, 21.21], [3.84, 7.531, 20.109], [0.835, 10.065, 12.0], [9.713, 5.498, 15.802], [1.254, 2.28, 21.208], [-0.042, 0.533, 21.581], [1.662, 10.379, 14.713], [9.091, 4.03, 20.108], [9.09, 7.532, 20.108], [-0.043, 7.535, 21.584], [0.003, 2.284, 19.624], [1.334, 4.045, 17.808], [9.272, 0.606, 17.94], [6.953, 7.82, 15.329], [5.63, 5.902, 17.526], [2.726, 9.279, 19.82], [3.224, 4.404, 13.946], [8.144, 4.09, 16.346], [7.649, 0.529, 21.631], [1.635, 2.401, 15.941], [7.97, 0.566, 16.287], [6.662, 4.076, 17.774], [2.398, 7.527, 21.633], [2.725, 2.282, 19.819], [9.5, 7.419, 18.072], [7.976, 9.281, 19.82], [2.742, 0.633, 16.204], [2.4, 4.029, 21.634], [9.376, 2.26, 15.932], [9.089, 0.531, 20.107], [6.618, 0.641, 17.793], [5.506, 2.351, 17.513], [6.862, 2.446, 15.809], [3.839, 0.531, 20.107], [5.207, 0.535, 21.581], [0.005, 5.785, 19.626], [7.976, 2.282, 19.818], [5.207, 7.534, 21.584], [-0.145, 9.174, 17.472], [0.004, 9.284, 19.624], [3.695, 9.353, 16.204], [4.214, 2.4, 15.718], [6.504, 5.779, 21.21], [5.254, 9.284, 19.625], [1.237, 0.369, 17.475], [7.051, 5.732, 15.845], [7.65, 4.029, 21.632], [0.218, 2.26, 17.478], [1.418, 7.798, 12.15], [9.345, 4.063, 17.954], [10.25, 8.032, 13.298], [0.499, 6.746, 14.688], [5.226, 3.546, 14.092], [4.331, 5.466, 16.085], [1.824, 5.735, 15.982], [0.397, 1.031, 13.654], [1.595, 1.528, 10.581], [6.56, 7.737, 17.426]]}, "run_times": ["melt and quench of 2 cells with the learned potential PET-MAD, 64 runs (154 atoms): 2,175 to 4,203 s each on 4 vCPUs (AMD EPYC, Intel Xeon).", "r²SCAN relaxation, 128 runs (154 atoms): 75 to 1,168 s each on 16 vCPUs (AMD EPYC, Intel Xeon).", "HSE06 single point, 4 runs (154 atoms): 345 to 671 s each on 16 vCPUs (AMD EPYC, Intel Xeon)."]}